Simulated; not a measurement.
{"formula": "Sc3PTe2", "space_group": "C2/m", "property": "orbital make-up of the electronic states", "method": {"name": "r²SCAN, with Löwdin's projections of the states", "program": "our DFT code", "known_error": "In our tests on 61 crystals, our DFT code and VASP agreed within 0.05 eV on a centre and 1 point on a share nine times in ten, but another choice of orbitals often changes a share by 10 to 60% of itself, and typically moves a centre by 0.1 eV, or by 0.3 for an early metal's d and 0.7 for a metal's p."}, "notes": ["Our DFT code projects the states on free atoms' orbitals, made orthogonal by Löwdin's method, and our own script averages over energy, so counts and shares are approximate.", "A shell's centre is the mean energy of the middle 80% of its filled states, over all its element's atoms, and its marks are the means around their 10% and 90% points. Its count includes its share of the bonds, so a formally empty shell has one too.", "Energies are from the Fermi level, and states are counted down to −17 eV. A shell may have gaps between its marks, so its centre is a mean and needn't be a level. Weight in a distant band can pull a mark far out, and the centre too.", "Densities of states are of both spins, and are converged to about 5%, except beside narrow peaks and in dips. Those at the Fermi level are averaged over about 0.1 eV, so beside a steep edge they take in its tail.", "The rest of the states lies in shells that aren't named, such as most elements' outer s, or in no orbital, as between the atoms. Most metals' empty p shells aren't projected on, so their neighbours' counts and shares take in part of that weight.", "The d shell of Sc is wide enough to take in part of the neighbours' states, so its weight in the filled states and at the Fermi level can be too high.", "These states are calculated without spin–orbit coupling, which would split Te 5p."], "structure": {"cell": {"a": 6.939, "b": 11.994, "c": 7.068, "beta": 109.16}, "sites": [["Sc", "4i", 0.2934, 0, 0.79], ["Sc", "8j", 0.2457, 0.3184, 0.7852], ["P", "4g", 0, 0.3322, 0], ["Te", "2a", 0, 0, 0], ["Te", "2d", 0, 0.5, 0.5], ["Te", "4h", 0, 0.1588, 0.5]], "relaxed_in": "r²SCAN", "starting_structure": "a calculated one from the Alexandria database"}, "values": {"filled_shells": {"Sc 3d": {"electrons_per_atom": 1.9, "centre_eV": -2.8, "lower_mark_eV": null, "upper_mark_eV": -0.2}, "P 3p": {"electrons_per_atom": 4.1, "centre_eV": -3.62, "lower_mark_eV": -5.2, "upper_mark_eV": -2.8}, "Te 5s": {"electrons_per_atom": 1.7, "centre_eV": -12.42, "lower_mark_eV": -13.1, "upper_mark_eV": -11.4}, "Te 5p": {"electrons_per_atom": 4.7, "centre_eV": -4.03, "lower_mark_eV": -5.6, "upper_mark_eV": -2.5}}, "states_at_the_fermi_level_per_eV_per_atom": 0.58, "mean_states_per_eV_per_atom_in_ranges_from_the_fermi_level": {"−1.5 to 0 eV": 0.23, "−0.3 to 0 eV": 0.54, "0 to 0.3 eV": 0.53, "0 to 1.5 eV": 0.95}, "shares_at_the_fermi_level_percent": {"Sc 3d": 89, "Te 5p": 4, "P 3p": 1, "the rest": 6}, "states_at_the_fermi_level_per_eV_per_atom_of_its_element": {"Sc 3d": 1.03, "P 3p": 0.031, "Te 5s": 0.004, "Te 5p": 0.067}}, "ground_state": {"method": "r²SCAN", "program": "our DFT code", "energy_above_hull_meV_per_atom": 36, "magnetic_order": "none"}, "notes_on_the_results": {"notes": ["Part of Sc 3d lies far down, among the s bands, which pull its lower mark down to −7.5 eV, so that isn't given as a value.", "Within 1.5 eV of the Fermi level the density of states, per eV and atom and averaged over about 0.1 eV, is highest (2.17) at the upper end of that range. Within 1.5 eV of the Fermi level it is lowest (0.014) at −1.30 eV."]}, "run_times": {"this_property": ["Our DFT code, r²SCAN single point with density of states (12 atoms, 6×6×6 k-mesh, 1,440-point k-mesh for the density of states): 58 s on 16 vCPUs (AMD EPYC)."]}}